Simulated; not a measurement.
{"reaction": "Zn(acac)2(CO) → Zn(acac)2 + CO", "what": "Loss of CO from bis(acetylacetonato)(carbonyl)zinc as a neutral molecule, in the gas", "ligands": {"acac": "acetylacetonato", "CO": "carbonyl"}, "about": "Each species is calculated as one uncharged molecule in vacuum, in its lowest form found, whatever its form in a real solid, liquid or vapour. Molecules are chosen to fill series, and some have never been made.", "series": ["Loss of L from Zn(acac)2L as a neutral molecule, in the gas", "Loss of CO from Zn(CO)Z2 as a neutral molecule, in the gas"], "method": {"program": "The DFT code, in Gaussian basis sets, with all electrons and scalar relativity (X2C).", "structures": "Shapes, conformers and spins were searched with the learned potential OrbMol-v2. The lowest few of each spin were then relaxed in PBE0-D3(BJ), which also gave the harmonic vibrations. That used x2c-TZVPPall on C and H, and the energies' basis on other atoms.", "energies": "Single points on those structures, each with a search for lower electronic states, in x2c-TZVPPall (quadruple zeta from K on) with added diffuse functions, and with no counterpoise correction. Open shells are unrestricted, and so is a singlet where that lowers it. Each species has the spin that is lowest in ωB97M-V, which is the main method. ωB97M(2) is a double hybrid.", "CCSD(T)": "On restricted Hartree–Fock orbitals, in x2c-TZVPPall, plus MP2's change on going to x2c-QZVPPall with added diffuse functions. Hf to Hg instead have cc-pwCVTZ-PP and cc-pwCVQZ-PP, with core potentials. The valence is correlated, with any shells just under it, and the rest is frozen. It isn't extrapolated to a complete basis.", "thermal_terms": "An ideal gas at 1 bar, of rigid rotors with PBE0-D3(BJ)'s unscaled harmonic vibrations. The entropy of modes under about 100 cm⁻¹ is damped by Grimme's formula. Only one conformer counts, so entropies and free energies of floppy molecules are rough. All the methods share these terms, and the spin–orbit shift.", "charges_and_bond_orders": "Intrinsic charges and spin populations come from the DFT code's own form of intrinsic atomic orbitals, and bond orders are Wiberg–Mayer indices in similar orbitals.", "spin_orbit_coupling": "Only degenerate radicals' first-order lowering is counted, from their PBE0 orbitals, or for a free atom from the DFT code's built-in PBE atom."}, "check_against_measurements": "This reaction counts as unchecked, as the check had too few cases like it. On 25 measured binding enthalpies of neutral ligands (mostly CO on transition metals, and amines and ethers on group 13), ωB97M-V is off by a mean of 13 kJ/mol (12%), and misses the marks that were set beforehand.", "check_of_the_search": "Of 139 random reactions that were searched again, with 2.5 times the effort and other random starts, 0 of 263 species and 2 of 32 saddles came out over 4 kJ/mol lower. The largest fall in a barrier was 41 kJ/mol (13%). The reaction enthalpies moved by a mean of 0.1 kJ/mol (0.04%). That leaves out 1 whose repeat hadn't ended.", "products_less_reactants": {"enthalpy_at_298_K_kJ_per_mol": {"ωB97M-V": 7.7, "PBE0-D3(BJ)": 7.4, "r²SCAN-D4": 6.9, "ωB97M(2)": 6.7, "CCSD(T)": 7.7}, "agreement": "The 5 values agree on its sign. They span 1 kJ/mol, or 12% of ωB97M-V's.", "its_parts_kJ_per_mol": {"ωB97M-V electronic energy": 11.4, "spin–orbit shift": 0.0, "PBE0-D3(BJ) zero-point energy": -1.5, "heating to 298 K": -2.3}, "PBE0-D3(BJ)_entropy_at_298_K_J_per_mol_K": 91, "ωB97M-V_Gibbs_energy_at_1_bar_kJ_per_mol": {"298 K": -20, "500 K": -42, "700 K": -64}, "D3(BJ)_dispersion's_part_of_PBE0's_value_kJ_per_mol": 9.4}, "the_broken_bond_in_PBE0-D3(BJ)": {"ligand": "CO", "binds": "not bonded to the centre", "distances_Å": {"Zn–C": 3.399}, "bond_order": 0.0, "ligand's_intrinsic_charge_e": -0.01, "ligand's_Bader_charge_e": 0.0, "electronic_energy_to_part_the_unrelaxed_fragments_kJ_per_mol": 11, "their_relaxation_afterwards_kJ_per_mol": {"the rest": 0, "the ligand": 0}}, "ceilings_on_the_rate": {"method": "A rough ceiling, as no path was searched: the equilibrium constant, times the rate at which the two products would rejoin if every collision of hard spheres 5 Å across did so, and at most kT/h. A barrier to rejoining, a change of spin or the need to line up makes the real rate lower, perhaps by powers of ten. It's the forward rate alone, in the high-pressure limit, so a small molecule at a reactor's pressure can be far slower, and a surface far faster. The rates aren't checked against measurements, and an error of 10 kJ/mol changes one 8-fold at 300 °C. The methods share their entropies, whose error can be tenfold too, and isn't in the spread.", "200 °C": "In every method it's at the cap that kT/h sets, 10^13.0 per s, so the energies don't limit it.", "300 °C": "In every method it's at the cap that kT/h sets, 10^13.1 per s, so the energies don't limit it.", "400 °C": "In every method it's at the cap that kT/h sets, 10^13.1 per s, so the energies don't limit it."}, "species": [{"species": "Zn(acac)2(CO)", "name": "bis(acetylacetonato)(carbonyl)zinc", "formula": "C11H14O5Zn", "spin": "singlet", "starts_relaxed": {"by the learned potential": 48, "by DFT, until clearly higher": 3}, "in_PBE0-D3(BJ)": {"bonds_to_the_centre": [{"ligand": "acac", "count": 2, "binds": "by 2 of its 2 possible donor atoms", "distances_Å": {"Zn–O": [1.938, 1.941]}, "sum_of_those_bonds'_orders": 0.42, "ligand's_intrinsic_charge_e": -0.76}, {"ligand": "CO", "count": 1, "binds": "not bonded to the centre", "distances_Å": {"Zn–C": 3.399}, "bond_order": 0.0, "ligand's_intrinsic_charge_e": -0.01}], "angles_degrees": {"O–Zn–O": [97, 115, 116, 118]}, "centre's_charge_e": {"intrinsic": 1.53, "Bader": 1.39}, "dipole_moment_D": 0.12, "highest_filled_level_eV": -6.66, "orbital_gap_eV": 5.39, "zero_point_energy_kJ_per_mol": 607.4, "entropy_at_298_K_J_per_mol_K": 662, "strongest_harmonic_infrared_bands_[cm⁻¹,km/mol]": [[1449, 462], [1474, 148], [1509, 403], [1575, 918], [1645, 1215]], "atoms_Å": "Zn 0.000 0.000 0.000; C -1.902 0.094 3.742; C -1.665 0.270 2.273; O -0.539 -0.132 1.857; C -2.672 0.849 1.490; C -2.614 1.086 0.112; C -3.791 1.721 -0.566; O -1.639 0.811 -0.650; H -1.796 -0.963 3.995; H -2.883 0.446 4.055; H -1.128 0.633 4.293; H -3.579 1.142 1.998; H -4.605 1.940 0.123; H -4.149 1.054 -1.353; H -3.466 2.643 -1.051; C 1.958 -3.074 -2.071; C 1.699 -1.746 -1.424; O 0.587 -1.646 -0.830; C 2.674 -0.745 -1.525; C 2.587 0.550 -1.002; C 3.732 1.495 -1.211; O 1.606 1.028 -0.358; H 1.197 -3.246 -2.834; H 2.945 -3.135 -2.525; H 1.848 -3.863 -1.324; H 3.578 -0.996 -2.060; H 3.373 2.369 -1.759; H 4.082 1.849 -0.239; H 4.558 1.040 -1.753; C 0.060 0.898 -3.278; O 0.010 1.951 -3.665"}}, {"species": "Zn(acac)2", "name": "bis(acetylacetonato)zinc", "formula": "C10H14O4Zn", "spin": "singlet", "starts_relaxed": {"by the learned potential": 32, "by DFT, until clearly higher": 1}, "in_PBE0-D3(BJ)": {"bonds_to_the_centre": [{"ligand": "acac", "count": 2, "binds": "by 2 of its 2 possible donor atoms", "distances_Å": {"Zn–O": [1.937, 1.938]}, "sum_of_those_bonds'_orders": 0.42, "ligand's_intrinsic_charge_e": -0.77}], "angles_degrees": {"O–Zn–O": [97, 116]}, "centre's_charge_e": {"intrinsic": 1.53, "Bader": 1.39}, "dipole_moment_D": 0.0, "highest_filled_level_eV": -6.66, "orbital_gap_eV": 5.4, "zero_point_energy_kJ_per_mol": 592.5, "entropy_at_298_K_J_per_mol_K": 556, "strongest_harmonic_infrared_bands_[cm⁻¹,km/mol]": [[1449, 467], [1474, 150], [1509, 410], [1575, 941], [1645, 1249]], "atoms_Å": "Zn 0.000 0.000 0.000; C -3.290 -1.869 1.816; C -2.188 -0.886 1.556; O -1.479 -1.131 0.536; C -2.027 0.196 2.430; C -1.056 1.200 2.333; C -1.033 2.287 3.365; O -0.166 1.290 1.436; H -2.858 -2.865 1.930; H -3.947 -1.903 0.944; H -3.874 -1.622 2.700; H -2.718 0.263 3.258; H -1.147 3.251 2.867; H -1.812 2.171 4.115; H -0.056 2.292 3.852; C 3.704 -1.571 -1.196; C 2.396 -0.840 -1.245; O 1.721 -0.873 -0.173; C 2.026 -0.195 -2.431; C 0.846 0.528 -2.646; C 0.616 1.155 -3.988; O -0.078 0.715 -1.800; H 4.316 -1.150 -0.395; H 3.518 -2.616 -0.940; H 4.250 -1.519 -2.135; H 2.716 -0.262 -3.259; H 0.484 2.231 -3.859; H 1.431 0.969 -4.685; H -0.316 0.767 -4.406"}}, {"species": "CO", "name": "carbon monoxide", "formula": "CO", "smiles": "[C-]#[O+]", "spin": "singlet"}], "notes_on_the_results": {"remarks": ["In the lowest form found, CO is only loosely held, over 1.3 times the sum of the covalent radii from the centre."]}, "run_times": ["search over shapes, conformers and spins, with the learned potential OrbMol-v2, 3 runs (2 to 31 atoms): 11 to 303 s each on 4 vCPUs (AMD EPYC, Intel Xeon).", "PBE0-D3(BJ) relaxations and vibrations, in the DFT code, 2 runs (29 to 31 atoms): 352 to 662 s each on 16 vCPUs (AMD EPYC).", "single points in four functionals, with PBE0's charges and bond orders, in the DFT code, 2 runs (29 to 31 atoms): 192 to 259 s each on 16 vCPUs (AMD EPYC).", "PBE0-D3(BJ) relaxations and vibrations, in the DFT code (2 atoms): 6 s on 4 vCPUs (AMD EPYC).", "single points in four functionals, with PBE0's charges and bond orders, in the DFT code (2 atoms): 9 s on 4 vCPUs (AMD EPYC).", "CCSD(T) in a triple-zeta basis, and MP2 in a quadruple-zeta one, in the DFT code, 2 runs (29 to 31 atoms): 56 to 86 s each on one H200.", "CCSD(T) in a triple-zeta basis, and MP2 in a quadruple-zeta one, in the DFT code (2 atoms): 3 s on 4 vCPUs (AMD EPYC).", "PBE0-D3(BJ) single points of the two unrelaxed fragments, in the DFT code (29 atoms): 40 s on 8 vCPUs (AMD EPYC)."]}